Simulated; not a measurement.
{"formula": "ErCuSn", "space_group": "P6_3/mmc", "property": "surface energy and work function", "of": {"face": "(2 1 -3 0)", "termination": "Cu (out of CuSn), with Sn (out of CuSn) at 0.49 Å and 2 Er at 0.97 Å beneath it as cut"}, "method": {"name": "r²SCAN on a slab", "program": "our DFT code", "known_error": "In our r²SCAN tests, work functions were 0.2 eV too low on average and up to 0.7 (37 faces of 16 crystals), and five elements' mean surface energies within 21% of measurement; compounds' are untested."}, "notes": ["The surface stress is rough: in our test on one face of a metal, it went from 0.8 to 1.9 N/m with the mesh and the thickness.", "The cut isn't flat, but goes round some atoms.", "The cut breaks 18.4 Er–Cu (3.16 Å), 13.8 Er–Sn (3.16 Å) and 6.9 Cu–Sn (2.57 Å) bonds per nm², for the two new faces together.", "The slab is bare and stoichiometric. A learned potential (PET-OMat) chose its cut and starting positions, from which r²SCAN relaxed it, with its middle held. A reconstruction may have been missed, and no other thickness was tried.", "The values leave out spin–orbit coupling.", "The remaining notes are on the crystal's structure and ground state.", "A real form can lie above another if it is made at high pressure or temperature. DFT can also misrank two forms, as r²SCAN puts rutile above anatase, and hcp Co above bcc.", "Er is calculated as trivalent, with its 4f electrons held in the core, so their moment and levels are left out. Its PAW file is pslibrary's, regenerated with an added f projector that was set by agreement with VASP.", "The ground state's values with spin–orbit coupling are our DFT code's without it, plus the changes that VASP finds in r²SCAN, since our DFT code can't add it with our PAW files that hold 4f electrons in the core."], "caution": "Some of these results are doubtful; see the notes after them.", "structure": {"cell": {"a": 4.456, "c": 7.363}, "sites": [["Er", "2a", 0, 0, 0], ["Cu", "2c", "1/3", "2/3", 0.25], ["Sn", "2d", "1/3", "2/3", 0.75]], "relaxed_in": "r²SCAN", "starting_structure": "a calculated one from the Materials Project", "slab": {"atoms": 42, "thickness_A": 10.2, "surface_cell": {"a": 7.36, "b": 11.79, "gamma": 90.0}}}, "values": {"surface_energy_J_per_m2": 1.48, "work_function_eV": 4.1, "tensile_surface_stress_averaged_over_directions_N_per_m": 0.4, "outer_atoms_move_out_from_slab_middle_A": {"Cu": -0.35}}, "ground_state": {"method": "r²SCAN", "program": "our DFT code", "energy_above_hull_meV_per_atom": 80, "magnetic_order_without_4f_moments": "none"}, "notes_on_the_results": {"notes": ["Relaxed in a learned potential, the crystal itself gains a little by distorting, which may have lowered this surface energy by up to 0.12 J/m².", "Another cut of this face gives 1.42 J/m².", "The remaining notes are on the crystal's structure and ground state.", "The crystal lies 80 meV per atom above another structure of this formula, one built by analogy with a form of ErAuSn, in space group F-43m."]}, "run_times": {"this_property": ["The learned potential PET-OMat, first guess at the structure, which DFT may not use (6 atoms): 7 s on 4 vCPUs (AMD EPYC).", "The learned potential PET-OMat, screening and relaxations of candidate slabs, 4 runs (at most 112 atoms): from 71 s (1 face) to 5.8 min (13 faces) on 16 vCPUs (AMD EPYC), summing to 11 min.", "Our DFT code, r²SCAN relaxation in a fixed cell, 7 runs (cell with vacuum): from 69 s (42 atoms, 20 k-points, 6 steps) to 4.6 min (60 atoms, 15 k-points, 8 steps) on 16 vCPUs (AMD EPYC), summing to 19 min.", "Our DFT code, r²SCAN single point, 11 runs: from 35 s (6 atoms, 1,519 k-points) to 6.7 min (60 atoms, 28 k-points, cell with vacuum) on 16 vCPUs, summing to 27 min.", "Our DFT code, r²SCAN single point (6 atoms, 1,820 k-points): 2.1 min on 4 vCPUs (Intel Xeon).", "Together these used 15 vCPU-hours.", "These runs were for 7 cuts of its faces together."]}}